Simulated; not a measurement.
{"fragment": "Ru(CH2CHCHCH)", "formula": "RuC4H5", "face": "Ru(0001)", "about": "Part of a network of reactions for the thermal atomic layer deposition of Ru on itself. The slab was cut from the crystal at rev-vdW-DF2's lattice (a = 2.711, c = 4.276 Å), and is 6.4 Å thick, with its lowest 50% of atoms held. In rev-vdW-DF2's tests of this slab with Cl, CO and an adatom, a finer k-mesh than the energies' moved an energy of adsorption by up to 0.01 eV (0.5%), a wider cell (where the site was the same) by 0.01 eV (0.6%), and more held layers by 0.07 eV (3.3%), where the percentages are of those energies' mean size.", "method": "Plane-wave PAW DFT. rev-vdW-DF2 made the structures and vibrations, from starts that learned potentials proposed, and r²SCAN+rVV10, optB88-vdW and RPBE are single points on those structures. optB88-vdW is close kin to rev-vdW-DF2, so their agreement shows little, and RPBE has no dispersion, so it binds large fragments too weakly. A star marks what is adsorbed. Each fragment is alone in its cell on a clean face, where a film that grows is crowded and rough. Energies are electronic, with no zero-point energy unless they say so. The slab is Ru64, with its lowest 32 atoms held, in a cell of 1.02 nm² by 25 Å, with a dipole correction. Its k-mesh is 2×2 shifted for structures and 3×3 shifted for energies, which are extrapolated from a Gaussian smearing of 0.2 eV. Each energy had a search for lower electronic states. rev-vdW-DF2's also tested for a magnet, and the other methods have spin only where it found one. Free molecules and solids were relaxed in rev-vdW-DF2 too, in cells and meshes of their own, and each method has one cutoff for them and the slab. Atoms count as bonded within 1.22 times the sum of their covalent radii plus 0.1 Å, and hollows of different stacking aren't told apart. Wavenumbers are with the slab held still, so by the reduced mass the stretch of a bond to one of its atoms is too low, by up to about half where that atom is much the lighter.", "search": "The learned potential PET-MAD relaxed 112 starts, which were made by docking it at random sites. It then tried 96 changes to the lowest. Another learned potential relaxed 144 more starts. DFT relaxed 5 of the proposed structures.", "known_errors": ["Against 9 binding energies of H, O and small molecules on Ru, Rh and Ir, derived from measurements, the mean absolute error was 0.33 eV (29% of the mean size) in rev-vdW-DF2, 0.49 (43%) in r²SCAN+rVV10, 0.33 (29%) in optB88-vdW and 0.29 (25%) in RPBE. In rev-vdW-DF2, all of them were too strong. RPBE's error is mostly that of NH₃ and two alkanes, which it binds too weakly or not at all. In rev-vdW-DF2, 7 differences between them of over 0.2 eV (0.61 on average) were 25% off, and 100% had the right sign. So rev-vdW-DF2 missed our pass mark (0.2 eV and 25%, with differences under 50% off and 85% right in sign). Trends between faces are barely tested. No measured case had a halogen, a precursor or a large ligand, or was on Mo or a compound.", "In all 26 whole reactions that were checked against tabulated enthalpies (of metal halides, carbonyls and RuO₄), all four methods put the way from the gaseous precursor to the film too far uphill, by a mean 1.6 to 1.9 eV a molecule (47% to 57% of the mean size). Their spread doesn't show this error, and how it's shared among the steps is unknown.", "A random 75 early fragments were searched again, about three times as hard and from another seed. In rev-vdW-DF2 that found a state over 0.1 eV lower (3% of a mean formation energy) in 6 of them, by at most 0.8 eV. The larger ones among them had had about 50 to 65 starts on PET-MAD, where later ones have 112."], "first_starts_that_became_something_else_on_PET-MAD": {"RuH(CHCHCHCH)*": 3, "Ru(CHCHCHCH)* + H*": 2, "RuH(CH2CCHCH)*": 1, "RuH(CHCHCH)(CH)*": 1, "others": 1}, "formation_energy_eV": {"reaction": "Ru(solid) + 4 CH4(g) → Ru(CH2CHCHCH)* + 5.5 H2(g)", "rev-vdW-DF2": 4.13, "r²SCAN+rVV10": 4.42, "optB88-vdW": 4.17, "RPBE": 5.53, "range": "1.40 eV, 31% of their mean size (0.29 eV without RPBE)", "signs": "agree"}, "in_rev-vdW-DF2": {"bonded": "Ru to 3 Ru; C to 3 Ru; H to 1 Ru; C to 1 Ru", "bonds_to_the_slab_Å": {"Ru1–Ru(s)": [2.32, 2.45, 2.49], "C2–Ru(s)": [2.04, 2.19, 2.24], "H3–Ru(s)": [1.93], "C4–Ru(s)": [2.34]}, "own_bonds_Å": {"C2–H3": 1.17, "C2–C4": 1.43, "Ru1–C6": 2.22, "C4–C6": 1.47, "Ru1–C8": 2.13, "C6–C8": 1.43}, "bader_charge_e": -0.41, "bader_charges_e": {"Ru1": 0.17, "C2": -0.4, "C4": -0.08, "C6": -0.1, "C8": -0.18}, "work_function_eV": {"clean": 5.3, "with_it": 4.58}, "d_band_centre_of_the_bonded_atoms_when_clean_eV": -1.46, "largest_move_of_a_slab_atom_Å": 0.18, "wavenumbers_cm-1": "77 105 147 183 193 243 292 381 394 462 493 555 646 702 799 840 862 894 1090 1168 1186 1243 1279 1382 1428 2221 2997 3000 3025 3083", "poses_and_their_eV_above_it_on_the_structures_mesh": [["Ru to 3 Ru; C to 3 Ru; H to 1 Ru; C to 1 Ru", 0.0], ["Ru to 3 Ru; C to 3 Ru; H to 1 Ru; C to 1 Ru", 0.09], ["Ru to 3 Ru; C to 3 Ru; H to 1 Ru; C to 1 Ru", 0.13], ["Ru to 3 Ru; C to 3 Ru; H to 1 Ru", 0.14]], "structure_Å": "Ru1 0.00 0.00 1.76; C2 -2.42 3.23 1.54; H3 -3.41 3.77 1.88; C4 -2.19 2.07 2.34; H5 -3.04 1.64 2.89; C6 -0.87 1.72 2.86; H7 -0.13 2.53 2.85; C8 -0.65 0.59 3.70; H9 0.20 0.60 4.39; H10 -1.50 -0.02 4.02; Ru(s) -1.32 -0.84 0.04; Ru(s) 0.22 1.74 0.05; Ru(s) 1.64 -0.79 0.05; Ru(s) -2.54 1.61 0.08; Ru(s) -3.90 3.98 0.03; Ru(s) -1.20 3.96 0.07"}, "run_times": ["a search for a fragment's poses with the learned potential PET-MAD (74 atoms): 727 s on 16 vCPUs (AMD EPYC).", "relaxations with a learned potential, and not DFT (74 atoms): 13 s on one shared H100.", "rev-vdW-DF2 relaxation of a slab, 6 runs (64 to 74 atoms): 29 to 231 s each on 16 vCPUs (AMD EPYC).", "rev-vdW-DF2 single point on a slab, with a search for lower electronic states, 3 runs (64 to 74 atoms): 18 to 400 s each on 16 vCPUs (AMD EPYC).", "r²SCAN+rVV10 single point on a slab, with a search for lower electronic states, 2 runs (64 to 74 atoms): 115 to 209 s each on 16 vCPUs (AMD EPYC).", "optB88-vdW single point on a slab, with a search for lower electronic states, 2 runs (64 to 74 atoms): 35 to 79 s each on 16 vCPUs (AMD EPYC).", "RPBE single point on a slab, with a search for lower electronic states, 2 runs (64 to 74 atoms): 31 to 62 s each on 16 vCPUs (AMD EPYC).", "rev-vdW-DF2 force constants of an adsorbate by finite differences in the DFT code, 2 runs (74 atoms): 562 to 612 s each on 16 vCPUs (AMD EPYC)."]}